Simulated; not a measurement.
{"formula": "V4InSnC2", "space_group": "P-6m2", "property": "plasma frequency and Fermi velocity", "method": {"name": "r²SCAN", "program": "The DFT code and BoltzTraP2 26.3.1", "known_error": "In our tests on 28 metals, its plasma frequencies missed the measured ones by 13% in the median and were mostly too high, most of all in the magnets Fe and FeSn, at 1.7 and 2.6 times the measured."}, "notes": ["BoltzTraP2 interpolated the bands from 433 irreducible k-points. The sums over the Fermi surface are at 300 K, without spin–orbit coupling. The plasma frequency is Drude's, unscreened. All electrons are taken to have one mean free path λ, which isn't calculated. Correlations that make electrons heavier are left out.", "These are the figures of the magnetic order that is given, and can change much with that order.", "The remaining notes are on the crystal's structure and ground state.", "r²SCAN puts grey tin, the reference for Sn, about 0.1 eV per atom too far below white tin, the metal (against the real difference in Mehl et al., arXiv:2010.07168). So a metal's formation energy can be about 0.1 eV too high for each Sn atom, as our fit to measured intermetallics also finds, with a wide scatter. That changes its energy above the hull only where elemental Sn is a competing phase."], "caution": "The crystal's structure or ground state is in some doubt; see the notes after the results.", "values": {"plasma_frequency_eV": 3.14, "rms_fermi_velocity_1e5_m_per_s": 2.75, "resistivity_times_mean_free_path_1e-16_ohm_m2": 15.1, "lowest_plasma_frequency_eV": 1.94, "highest_plasma_frequency_eV": 3.59, "resistivity_times_mean_free_path_along_best_axis_1e-16_ohm_m2": 11.9, "resistivity_times_mean_free_path_along_worst_axis_1e-16_ohm_m2": 32.9}, "structure": {"cell": {"a": 3.047, "c": 13.273}, "sites": [["V", "2g", 0, 0, 0.3307], ["V", "2h", "1/3", "2/3", 0.1748], ["In", "1a", 0, 0, 0], ["Sn", "1d", "1/3", "2/3", 0.5], ["C", "2i", "2/3", "1/3", 0.2517]], "relaxed_in": "r²SCAN", "starting_structure": "a calculated one from the Open Quantum Materials Database"}, "ground_state": {"method": "r²SCAN", "program": "dft", "energy_above_hull_meV_per_atom": 31, "magnetic_order": "antiferromagnetic", "kind_of_order_is_decided_in_this_method": false}, "notes_on_the_results": {"notes": ["The plasma frequency is 3.59 eV in the ab plane and 1.94 along c, with a root mean square of 3.14. On their own k-mesh, these sums have 0.66 states per eV and atom at the Fermi level.", "The resistivity times λ is 11.9 × 10⁻¹⁶ Ω m² in the ab plane and 32.9 along c, with a harmonic mean of 15.1.", "The remaining notes are on the crystal's structure and ground state.", "The magnetic order is undecided, since the lowest states are too close to rank with confidence. DFT often gives a metal weak moments that the real one lacks, so this one's may not be real."]}, "run_times": {"this_property": ["r²SCAN single point with band energies, 5 runs (16 atoms, 512 k-points, spin-polarised): from 36 s (bands at 80 k-points) to 1.8 min (bands at 433 k-points) on 16 vCPUs (AMD EPYC), summing to 6.5 min.", "BoltzTraP2, band interpolation and Boltzmann transport, 3 runs (16 atoms, 22 bands): from 3 s (80 irreducible k-points) to 5 s (433 irreducible k-points) on 4 vCPUs (AMD EPYC), summing to 12 s.", "Together these used 1.8 vCPU-hours."]}}